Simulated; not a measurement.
{"formula": "K2EuSi4O10", "space_group": "P-1", "property": "Mössbauer parameters", "of": {"nucleus": "151Eu"}, "method": {"name": "r²SCAN", "program": "dft", "known_error": "In our tests its isomer shifts missed 26 measured ones by 1.3 mm/s on average, of a range of 14."}, "notes": ["The parameters are for atoms at rest. Velocities are for the γ ray of 21.54 keV. The coupling is eQVzz, for the ground level's tabulated quadrupole moment Q of +903 mb (Stone, IAEA, INDC(NDS)-0833, 2021).", "The isomer shift is against EuF₃, from the density at the nucleus by a straight line that is fitted to the measured shifts of 26 sites. It spreads the shifts of Eu(II) about half as widely again as they are measured. For Eu(III) it has held only in oxides and a fluoride. Beside Cl and Br, r²SCAN left that ion partly divalent, and its shift 4 mm/s too low. We haven't compared this nucleus's calculated couplings with measured ones.", "Spin–orbit coupling is left out, which can move the gradients at and beside Eu. In our tests it moved some heavy elements' by next to nothing, and Bi's in Bi₂Se₃ by over half.", "The gradients are those of the magnetic state, whose order, uneven filling of the orbitals or slight distortion can give a site a gradient or an asymmetry that the structure's symmetry forbids.", "The remaining notes are on the crystal's structure and ground state.", "r²SCAN can make the volume of a compound of divalent Eu 5% too small.", "r²SCAN puts europium's filled 4f states too high, so the real gap may be much wider than r²SCAN's.", "r²SCAN can choose the wrong magnetic order, or give one to a crystal that really has none."], "caution": "The crystal's structure or ground state is in some doubt; see the notes after the results.", "values": {"sites": {"Eu": {"isomer_shift_mm_per_s": -11.6, "quadrupole_coupling_mm_per_s": 22.5, "Vzz_1e21_V_per_m2": 17.9, "asymmetry": 0.46, "Vzz_axis": "towards a neighbouring O"}}}, "structure": {"cell": {"a": 7.097, "b": 8.611, "c": 10.418, "alpha": 104.72, "beta": 99.82, "gamma": 114.15}, "sites": [["K", "2i", 0.1543, 0.3269, 0.0037], ["K", "2i", 0.1988, 0.6761, 0.4273], ["Eu", "2i", 0.2665, 0.2164, 0.5985], ["Si", "2i", 0.1245, 0.8804, 0.7404], ["Si", "2i", 0.2828, 0.6241, 0.8179], ["Si", "2i", 0.3132, 0.1466, 0.2486], ["Si", "2i", 0.4007, 0.8184, 0.1394], ["O", "2i", 0.0716, 0.1324, 0.192], ["O", "2i", 0.0848, 0.9051, 0.5934], ["O", "2i", 0.1441, 0.6927, 0.723], ["O", "2i", 0.1787, 0.4097, 0.7536], ["O", "2i", 0.265, 0.686, 0.9755], ["O", "2i", 0.2763, 0.9393, 0.177], ["O", "2i", 0.3502, 0.0498, 0.8556], ["O", "2i", 0.4146, 0.2283, 0.4124], ["O", "2i", 0.3952, 0.6993, 0.2332], ["O", "2i", 0.4606, 0.2717, 0.1715]], "relaxed_in": "r²SCAN", "starting_structure": "a guess, made by putting other elements into another crystal's structure, and relaxing or resizing it with learned potentials"}, "ground_state": {"method": "r²SCAN", "program": "dft", "energy_above_hull_meV_per_atom": 0, "magnetic_order": "antiferromagnetic", "kind_of_order_is_decided_in_this_method": false}, "notes_on_the_results": {"notes": ["No hyperfine field is given, since in our tests at Eu and Gd its contact part was 3 to 8 times the whole measured field.", "The remaining notes are on the crystal's structure and ground state.", "The magnetic order is undecided, since the lowest states are too close to rank with confidence."]}, "run_times": {"this_property": ["r²SCAN single point with electric field gradients (68 atoms, 108 k-points, spin-polarised): 6.1 min on 16 vCPUs (Intel Xeon)."]}}